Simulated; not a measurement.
{"formula": "CsH2F", "space_group": "Pmmn", "property": "band gap", "method": {"name": "HSE06, without phonons or spin–orbit coupling, but for the values that name the coupling", "program": "dft"}, "notes": ["Coordinates of k are in the reciprocal axes of the conventional cell."], "values": {"band_gap_eV": 6.66, "gap_type": "direct", "valence_top_at": "zone-boundary point k = (0.5, 0.5, 0)", "conduction_bottom_at": "zone-boundary point k = (0.5, 0.5, 0)", "least_direct_gap_eV": 6.66, "band_gap_with_spin_orbit_eV": 6.63}, "structure": {"origin_choice": 2, "cell": {"a": 4.094, "b": 4.217, "c": 8.407}, "sites": [["Cs", "2a", 0.25, 0.25, 0.1764], ["H", "4f", 0.659, 0.25, 0.5273], ["F", "2a", 0.25, 0.25, 0.8306]], "relaxed_in": "r²SCAN+rVV10", "starting_structure": "a calculated one from the Open Quantum Materials Database"}, "ground_state": {"method": "r²SCAN+rVV10", "program": "dft", "energy_above_hull_meV_per_atom": 35, "band_gap_eV": 5.38, "magnetic_order": "none"}, "notes_on_the_results": {"notes": ["The gap with spin–orbit coupling is HSE06's, less the 0.03 eV that the coupling takes from the gap in r²SCAN on this structure."], "on_the_method": {"known_error": "In our tests on 19 halides to which it gave over 6 eV, HSE06 was 2 eV narrower than the measured gap on average."}}, "run_times": {"this_property": ["HSE06 single point with band energies (8 atoms, 75 k-points, bands at 3 k-points): 10 s on 16 vCPUs (Intel Xeon).", "r²SCAN single point, 2 runs (8 atoms): 6 s (64 k-points) and 10 s (294 k-points) on 4 vCPUs (Intel Xeon).", "r²SCAN single point with band energies, 6 runs (8 atoms, 64 k-points): from 7 s (bands at 13 k-points) to 11 s (bands at 108 k-points) on 4 vCPUs (Intel Xeon), summing to 52 s.", "r²SCAN+SOC single point with band energies (8 atoms, 64 k-points, with a search for the band edges over many further k-points): 5 s on 16 vCPUs (Intel Xeon).", "Together these used 8.5 vCPU-minutes.", "Of these, the runs added for a study of the band edges with spin–orbit coupling (methods run: r²SCAN, r²SCAN+SOC) used 5.9 vCPU-minutes.", "A calculation may also rest on runs that weren't added for it."]}}